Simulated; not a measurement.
{"formula": "CrP2O8", "space_group": "C2/c", "property": "relaxed structure and formation energy", "method": {"name": "r²SCAN", "program": "dft", "known_error": "On oxides and halides in our tests, it missed measured formation enthalpies by 0.07 eV per atom and volumes by 1% on average. Its competing phases and elements may have used any of our builds. Put on one zero, their energies agreed within 0.13 meV per atom in nine of ten, but about one magnetic run in fifty ended in another state."}, "notes": ["A learned potential took the relaxation's first steps, and DFT finished it. No distortion of lower symmetry was looked for, except any that an order of spins or orbitals brings, so the crystal may be unstable against one.", "The hull is built from a list of measured and predicted phases of these elements, in the same method. Most of those were relaxed by a learned potential and then loosely by DFT, which in a few left the potential's cell as it was.", "In our tests the cohesive energies of 22 transition metals missed by 0.4 eV per atom on average, and a compound carries its elements' errors in proportion.", "A label such as O1 counts that element's sites, in the structure's order.", "r²SCAN can choose the wrong magnetic order, or give one to a crystal that really has none."], "caution": "Some of these results are doubtful; see the notes after them.", "structure": {"cell": {"a": 8.979, "b": 4.853, "c": 13.502, "beta": 106.74}, "sites": [["Cr", "4a", 0, 0, 0], ["P", "8f", 0.1267, 0.4645, 0.3896], ["O", "8f", 0.0302, 0.2052, 0.39], ["O", "8f", 0.0868, 0.3114, 0.9551], ["O", "8f", 0.0854, 0.4318, 0.7707], ["O", "8f", 0.2028, 0.0998, 0.5876]], "relaxed_in": "r²SCAN", "before_relaxation": {"source": "a calculated one from the Alexandria database", "space_group": "C2/c", "cell": {"a": 9.122, "b": 4.977, "c": 13.834, "beta": 106.76}, "sites": [["Cr", "4a", 0, 0, 0], ["P", "8f", 0.1256, 0.4666, 0.3897], ["O", "8f", 0.0316, 0.2104, 0.392], ["O", "8f", 0.0836, 0.3104, 0.9516], ["O", "8f", 0.0853, 0.4414, 0.7712], ["O", "8f", 0.2049, 0.0922, 0.5881]]}}, "values": {"formation_energy_eV_per_atom": -1.924, "energy_above_hull_meV_per_atom": 139, "cohesive_energy_eV_per_atom": 4.92, "band_gap_eV": 0.18, "gap_is_direct": false, "least_direct_gap_eV": 0.34, "density_g_per_cm3": 2.85, "volume_Å3_per_atom": 12.8, "magnetic_order": "ferromagnetic", "kind_of_order_is_decided_in_this_method": false, "net_moment_μB_per_formula_unit": 2.0, "dimensions_of_bonding": 3, "is_polar": false, "nearest_neighbours_Å": {"O–O": 1.47, "P–O": 1.5, "Cr–O": 1.87}, "neighbours": {"Cr": "6 O (2 at 1.87, 2 at 1.88 and 2 at 1.93 Å) [CrO₆ octahedron]", "P": "4 O at 1.50 to 1.62 Å", "O1": "1 P at 1.53 Å and 1 Cr at 1.87 Å (P–O–Cr 131°)", "O2": "1 P at 1.51 Å and 1 Cr at 1.88 Å (P–O–Cr 164°)", "O3": "1 O at 1.47 Å and 1 P at 1.62 Å (O–O–P 107°)", "O4": "1 P at 1.50 Å and 1 Cr at 1.93 Å (P–O–Cr 143°)"}, "lowest_mixture_of_other_formulas": [{"formula": "CrP3O9", "space_group": "P2_1/c", "share_of_atoms": 0.591, "formation_energy_eV_per_atom": -2.354, "structure_is_from": "the Materials Project"}, {"formula": "CrO(PO4)", "space_group": "P4/n", "share_of_atoms": 0.318, "formation_energy_eV_per_atom": -2.102, "structure_is_from": "the Materials Project"}, {"formula": "O2", "space_group": "C2/m", "share_of_atoms": 0.091, "formation_energy_eV_per_atom": -0.028, "structure_is_from": "the Materials Project"}], "energy_above_that_mixture_meV_per_atom": 139}, "notes_on_the_results": {"notes": ["Through its 6 O, Cr shares corners with 6 P. Through its 4 O, P shares corners with 3 Cr.", "The formation energy is relative to antiferromagnetic bcc Cr, black P (measured enthalpies usually start from red P or else from white P, which lies higher) and O₂ molecules.", "Another structure of this formula, one built by analogy with a form of WP₂O₈, in space group C2/m, lies 5 meV per atom above the crystal, which counts as a tie, and its volume is about 11% smaller.", "The magnetic order is undecided, since the lowest states are too close to rank with confidence.", "The band gap is indirect, from a point near k = (0.79, 0.22, −0.58) to Γ. Both edges of the gap belong to the majority spin. The least direct gap within one spin lies at a point near k = (0.75, 0.18, −0.78). Here k is in the reciprocal axes of the conventional cell.", "Without a U, the gap in r²SCAN of a compound with moments on an open d shell can be several times too narrow."]}, "run_times": {"relaxation_and_ground_state": ["The learned potential PET-OMat, first guess at the structure, which DFT may not use (22 atoms): 14 s on 4 vCPUs (AMD EPYC).", "r²SCAN single point, 2 runs (22 atoms): 12 s (50 k-points, light settings) and 21 s (36 k-points, spin-polarised) on 4 vCPUs (AMD EPYC).", "r²SCAN single point, 26 runs (spin-polarised): from 8 s (22 atoms, 48 k-points, light settings) to 45 s (44 atoms, 80 k-points) on 16 vCPUs (AMD EPYC), summing to 7.0 min.", "r²SCAN relaxation (22 atoms, 120 k-points, spin-polarised, 9 steps): 35 s on 16 vCPUs (AMD EPYC).", "r²SCAN single point with band energies, 3 runs (22 atoms, 160 k-points, spin-polarised): from 16 s (bands at 15 k-points) to 40 s (bands at 148 k-points) on 16 vCPUs (AMD EPYC), summing to 77 s.", "Together these used 2.4 vCPU-hours."]}}